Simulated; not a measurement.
{"formula": "MgHSe", "space_group": "C2/m", "property": "effective masses", "method": {"name": "r²SCAN+rVV10 without spin–orbit coupling or phonons, as the bare bands' conductivity masses, averaged over each edge's carriers at 300 K", "program": "The DFT code and BoltzTraP2 26.3.1", "known_error": "We have no test on bands as narrow as its holes', whose masses depend strongly on the functional, and whose real carriers often hop as small polarons, while in our tests the electrons' masses of 12 semiconductors were 8% off HSE06's."}, "notes": ["The layers lie in the ab plane.", "A carrier's mass is the harmonic mean over directions.", "The distance to the next band is the least at one k-point, among the states within 0.1 eV of the edge.", "Coordinates of k are in the reciprocal axes of the conventional cell.", "The remaining notes are on the crystal's structure and ground state.", "The gap in r²SCAN+rVV10 is typically 20 to 30% too narrow, by our tests."], "values": {"electron_mass_mₑ": 0.34, "electron_masses_by_direction_mₑ": {"along b": 0.25, "along a": 0.25, "normal to the ab plane": 1.0}, "electron_mass_within_layers_mₑ": 0.25, "electron_density_of_states_mass_mₑ": 0.39, "effective_density_of_conduction_states_at_300_K_per_cm3": 6.2e+18, "conduction_bottom_at": "zone-boundary point k = (0, 0, 0.5)", "distance_to_the_next_conduction_band_eV": 0.69, "hole_mass_mₑ": 3.8, "hole_masses_by_direction_mₑ": {"at 6° from the normal to the bc plane": 3.0, "along b": 3.5, "at 6° from c": 6.0}, "hole_mass_within_layers_mₑ": 3.4, "hole_density_of_states_mass_mₑ": 6.6, "effective_density_of_valence_states_at_300_K_per_cm3": 4.2e+20, "valence_top_at": "near k = (0.26, 0, 0.35)", "distance_to_the_next_valence_band_eV": 0.28}, "structure": {"cell": {"a": 7.492, "b": 4.355, "c": 8.487, "beta": 108.7}, "sites": [["Mg", "4i", 0.1179, 0, 0.3639], ["H", "4g", 0, 0.0859, 0], ["Se", "4i", 0.2389, 0, 0.6977]], "relaxed_in": "r²SCAN+rVV10", "starting_structure": "a calculated one from the Alexandria database"}, "ground_state": {"method": "r²SCAN+rVV10", "program": "dft", "energy_above_hull_meV_per_atom": 93, "magnetic_order": "none"}, "run_times": {"this_property": ["r²SCAN+rVV10 single point with band energies, 2 runs (6 atoms, 72 k-points): 4 s (bands at 1 k-point) and 13 s (bands at 116 k-points) on 4 vCPUs (Intel Xeon).", "r²SCAN+rVV10 single point with band energies, 4 runs (6 atoms, 72 k-points): from 4 s (bands at 320 k-points) to 8 s (bands at 258 k-points) on 16 vCPUs (Intel Xeon), summing to 25 s.", "BoltzTraP2, band interpolation and Boltzmann transport (6 atoms, 4 bands, 622 irreducible k-points): 11 s on 4 vCPUs (AMD EPYC).", "Together these used 8.5 vCPU-minutes."]}}